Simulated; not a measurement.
{"formula": "LiAlSnO4", "space_group": "Imma", "property": "effective masses", "method": {"name": "r²SCAN without spin–orbit coupling or phonons, as the bare bands' conductivity masses, averaged over each edge's carriers at 300 K", "program": "The DFT code and BoltzTraP2 26.3.1", "known_error": "In our tests against HSE06 with spin–orbit coupling, r²SCAN's mean masses were 8% off for the electrons of 12 semiconductors and 13% off for the holes of nine, which were mostly too light."}, "notes": ["A carrier's mass is the harmonic mean over directions.", "The distance to the next band is the least at one k-point, among the states within 0.1 eV of the edge.", "The remaining notes are on the crystal's structure and ground state.", "The gap in r²SCAN is typically 20 to 30% too narrow, by our tests."], "values": {"electron_mass_mₑ": 0.38, "electron_masses_by_direction_mₑ": {"along b": 0.34, "along c": 0.38, "along a": 0.43}, "electron_density_of_states_mass_mₑ": 0.38, "effective_density_of_conduction_states_at_300_K_per_cm3": 5.8e+18, "conduction_bottom_at": "Γ", "distance_to_the_next_conduction_band_eV": 2.46, "hole_mass_mₑ": 2.4, "hole_masses_by_direction_mₑ": {"along c": 1.4, "along a": 3.5, "along b": 4.0}, "hole_density_of_states_mass_mₑ": 2.7, "effective_density_of_valence_states_at_300_K_per_cm3": 1.1e+20, "valence_top_at": "Γ", "distance_to_the_next_valence_band_eV": 0.08}, "structure": {"cell": {"a": 5.751, "b": 6.192, "c": 8.39}, "sites": [["Li", "4e", 0, 0.25, 0.6282], ["Al", "4c", 0.25, 0.25, 0.25], ["Sn", "4a", 0, 0, 0], ["O", "8h", 0, 0.0405, 0.2427], ["O", "8i", 0.2387, 0.25, 0.0173]], "relaxed_in": "r²SCAN", "starting_structure": "a calculated one from the Alexandria database"}, "ground_state": {"method": "r²SCAN", "program": "dft", "energy_above_hull_meV_per_atom": 57, "magnetic_order": "none"}, "run_times": {"this_property": ["r²SCAN single point with band energies, 2 runs (14 atoms, 4×4×4 k-mesh): 11 s (bands at 45 k-points) and 16 s (bands at 64 k-points) on 4 vCPUs (Intel Xeon).", "r²SCAN single point with band energies, 4 runs (14 atoms, 4×4×4 k-mesh): from 7 s (bands at 278 k-points) to 13 s (bands at 259 k-points) on 16 vCPUs (Intel Xeon), summing to 38 s.", "BoltzTraP2, band interpolation and Boltzmann transport (14 atoms, 8 bands, 622 irreducible k-points): 34 s on 4 vCPUs (Intel Xeon).", "Together these used 14 vCPU-minutes."]}}